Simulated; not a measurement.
{"series": "Core levels after adsorption of EtSH on bare Cu", "what_changes": "the face", "about": "These values are gathered from the members' own records, and the series may have further members that aren't given here. A pair of members is compared in the methods that have both. The methods disagree on it if two put it in opposite orders, each by more than any stated margin, and it's otherwise too close to tell if one is within that margin. Signs are counted likewise. A percentage is null where the mean size is within the margin. Agreement between methods doesn't show that they're right.", "quantities": [{"quantity": "S 2p3/2 binding energy from the Fermi level, in eV", "methods_and_checks": ["Plane-wave PAW DFT in VASP 6.6.1, as the difference of total energies with and without a core hole, corrected on a surface for the hole's periodic images. Each functional takes the same structure, which r²SCAN+rVV10 in our DFT code relaxed, mostly from a learned potential's proposal. Each element's binding energies are tied to one measured line, so the functionals' agreement on their size shows little, and it's their changes between members that test them. The runs have a frozen core, and on our test molecules r²SCAN's 2p shifts of Al, Si, P and S were on average 6 to 7% larger than all-electron PySCF's, by up to 0.6 eV, and some metals' were off by as large a share or more. A small shift whose initial- and final-state parts nearly cancel can be off by a larger one. A member with unlike atoms of an element gives the sort that its note names. Unless the quantity names an element, that atom can be of another element from one member to the next, as the one that binds comes first. Outside metals each face has its own zero, its vacuum level, so a change of binding energy between faces includes that of their potentials, and spectra wouldn't show it as it stands. Members can differ in their site and coverage, and their own records have the known errors."], "members": [{"member": "bare Cu(111)", "note": "2p3/2 of S in EtSH, bonded to H and C, and to Cu of the surface; its sort is unchecked against measurements", "r²SCAN": 163.61, "RPBE": 163.6, "PBEsol": 163.54}, {"member": "bare Cu(100)", "note": "2p3/2 of S in EtSH, bonded to H and C, and to 2 Cu of the surface; its sort is unchecked against measurements", "r²SCAN": 164.03, "RPBE": 163.98, "PBEsol": 163.97}], "agreement": {"margin": 0.1, "all methods": {"on_each_member's_sign": {"agree": 2, "disagree": 0}, "on_each_pair's_order": {"agree": 1, "disagree": 0}}, "RPBE against r²SCAN": {"on_each_member's_sign": {"agree": 2, "disagree": 0}, "on_each_pair's_order": {"agree": 1, "disagree": 0}, "mean_difference": -0.03, "mean_absolute_difference_as_percent_of_the_mean_size": 0.0, "mean_absolute_difference_in_changes_between_members_as_percent_of_their_mean_size": 9.5}, "PBEsol against r²SCAN": {"on_each_member's_sign": {"agree": 2, "disagree": 0}, "on_each_pair's_order": {"agree": 1, "disagree": 0}, "mean_difference": -0.065, "mean_absolute_difference_as_percent_of_the_mean_size": 0.0, "mean_absolute_difference_in_changes_between_members_as_percent_of_their_mean_size": 2.4}}}, {"quantity": "shift from free EtSH's S bonded to H and C, in eV", "methods_and_checks": ["Plane-wave PAW DFT in VASP 6.6.1, as the difference of total energies with and without a core hole, corrected on a surface for the hole's periodic images. Each functional takes the same structure, which r²SCAN+rVV10 in our DFT code relaxed, mostly from a learned potential's proposal. Each element's binding energies are tied to one measured line, so the functionals' agreement on their size shows little, and it's their changes between members that test them. The runs have a frozen core, and on our test molecules r²SCAN's 2p shifts of Al, Si, P and S were on average 6 to 7% larger than all-electron PySCF's, by up to 0.6 eV, and some metals' were off by as large a share or more. A small shift whose initial- and final-state parts nearly cancel can be off by a larger one. A member with unlike atoms of an element gives the sort that its note names. Unless the quantity names an element, that atom can be of another element from one member to the next, as the one that binds comes first. Outside metals each face has its own zero, its vacuum level, so a change of binding energy between faces includes that of their potentials, and spectra wouldn't show it as it stands. Members can differ in their site and coverage, and their own records have the known errors."], "members": [{"member": "bare Cu(111)", "note": "2p3/2 of S in EtSH, bonded to H and C, and to Cu of the surface; counted from free EtSH's S bonded to H and C; its sort is unchecked against measurements", "r²SCAN": -0.71, "RPBE": -0.95, "PBEsol": -0.75}, {"member": "bare Cu(100)", "note": "2p3/2 of S in EtSH, bonded to H and C, and to 2 Cu of the surface; counted from free EtSH's S bonded to H and C; its sort is unchecked against measurements", "r²SCAN": -0.55, "RPBE": -0.81, "PBEsol": -0.57}], "agreement": {"margin": 0.1, "all methods": {"on_each_member's_sign": {"agree": 2, "disagree": 0}, "on_each_pair's_order": {"agree": 1, "disagree": 0}}, "RPBE against r²SCAN": {"on_each_member's_sign": {"agree": 2, "disagree": 0}, "on_each_pair's_order": {"agree": 1, "disagree": 0}, "mean_difference": -0.25, "mean_absolute_difference_as_percent_of_the_mean_size": 39.7, "mean_absolute_difference_in_changes_between_members_as_percent_of_their_mean_size": 12.5}, "PBEsol against r²SCAN": {"on_each_member's_sign": {"agree": 2, "disagree": 0}, "on_each_pair's_order": {"agree": 1, "disagree": 0}, "mean_difference": -0.03, "mean_absolute_difference_as_percent_of_the_mean_size": 4.8, "mean_absolute_difference_in_changes_between_members_as_percent_of_their_mean_size": 12.5}}}, {"quantity": "C 1s binding energy from the Fermi level, in eV", "methods_and_checks": ["Plane-wave PAW DFT in VASP 6.6.1, as the difference of total energies with and without a core hole, corrected on a surface for the hole's periodic images. Each functional takes the same structure, which r²SCAN+rVV10 in our DFT code relaxed, mostly from a learned potential's proposal. Each element's binding energies are tied to one measured line, so the functionals' agreement on their size shows little, and it's their changes between members that test them. The runs have a frozen core, and on our test molecules r²SCAN's 2p shifts of Al, Si, P and S were on average 6 to 7% larger than all-electron PySCF's, by up to 0.6 eV, and some metals' were off by as large a share or more. A small shift whose initial- and final-state parts nearly cancel can be off by a larger one. A member with unlike atoms of an element gives the sort that its note names. Unless the quantity names an element, that atom can be of another element from one member to the next, as the one that binds comes first. Outside metals each face has its own zero, its vacuum level, so a change of binding energy between faces includes that of their potentials, and spectra wouldn't show it as it stands. Members can differ in their site and coverage, and their own records have the known errors."], "members": [{"member": "bare Cu(111)", "note": "1s of C in EtSH, bonded to 2 H, C and S; its sort is unchecked against measurements", "r²SCAN": 285.44, "RPBE": 285.41, "PBEsol": 285.37}, {"member": "bare Cu(100)", "note": "1s of C in EtSH, bonded to 2 H, C and S; its sort is unchecked against measurements", "r²SCAN": 285.53, "RPBE": 285.47, "PBEsol": 285.47}], "agreement": {"margin": 0.1, "all methods": {"on_each_member's_sign": {"agree": 2, "disagree": 0}, "on_each_pair's_order": {"agree": 0, "disagree": 0, "too_close_to_tell": 1}}, "RPBE against r²SCAN": {"on_each_member's_sign": {"agree": 2, "disagree": 0}, "on_each_pair's_order": {"agree": 0, "disagree": 0, "too_close_to_tell": 1}, "mean_difference": -0.045, "mean_absolute_difference_as_percent_of_the_mean_size": 0.0, "mean_absolute_difference_in_changes_between_members_as_percent_of_their_mean_size": null}, "PBEsol against r²SCAN": {"on_each_member's_sign": {"agree": 2, "disagree": 0}, "on_each_pair's_order": {"agree": 0, "disagree": 0, "too_close_to_tell": 1}, "mean_difference": -0.065, "mean_absolute_difference_as_percent_of_the_mean_size": 0.0, "mean_absolute_difference_in_changes_between_members_as_percent_of_their_mean_size": null}}}, {"quantity": "shift from free EtSH's C bonded to 2 H, C and S, in eV", "methods_and_checks": ["Plane-wave PAW DFT in VASP 6.6.1, as the difference of total energies with and without a core hole, corrected on a surface for the hole's periodic images. Each functional takes the same structure, which r²SCAN+rVV10 in our DFT code relaxed, mostly from a learned potential's proposal. Each element's binding energies are tied to one measured line, so the functionals' agreement on their size shows little, and it's their changes between members that test them. The runs have a frozen core, and on our test molecules r²SCAN's 2p shifts of Al, Si, P and S were on average 6 to 7% larger than all-electron PySCF's, by up to 0.6 eV, and some metals' were off by as large a share or more. A small shift whose initial- and final-state parts nearly cancel can be off by a larger one. A member with unlike atoms of an element gives the sort that its note names. Unless the quantity names an element, that atom can be of another element from one member to the next, as the one that binds comes first. Outside metals each face has its own zero, its vacuum level, so a change of binding energy between faces includes that of their potentials, and spectra wouldn't show it as it stands. Members can differ in their site and coverage, and their own records have the known errors."], "members": [{"member": "bare Cu(111)", "note": "1s of C in EtSH, bonded to 2 H, C and S; counted from free EtSH's C bonded to 2 H, C and S; its sort is unchecked against measurements", "r²SCAN": -1.24, "RPBE": -1.45, "PBEsol": -1.29}, {"member": "bare Cu(100)", "note": "1s of C in EtSH, bonded to 2 H, C and S; counted from free EtSH's C bonded to 2 H, C and S; its sort is unchecked against measurements", "r²SCAN": -1.42, "RPBE": -1.62, "PBEsol": -1.43}], "agreement": {"margin": 0.1, "all methods": {"on_each_member's_sign": {"agree": 2, "disagree": 0}, "on_each_pair's_order": {"agree": 1, "disagree": 0}}, "RPBE against r²SCAN": {"on_each_member's_sign": {"agree": 2, "disagree": 0}, "on_each_pair's_order": {"agree": 1, "disagree": 0}, "mean_difference": -0.205, "mean_absolute_difference_as_percent_of_the_mean_size": 15.4, "mean_absolute_difference_in_changes_between_members_as_percent_of_their_mean_size": 5.6}, "PBEsol against r²SCAN": {"on_each_member's_sign": {"agree": 2, "disagree": 0}, "on_each_pair's_order": {"agree": 1, "disagree": 0}, "mean_difference": -0.03, "mean_absolute_difference_as_percent_of_the_mean_size": 2.3, "mean_absolute_difference_in_changes_between_members_as_percent_of_their_mean_size": 22.2}}}, {"quantity": "shift from free EtSH's C bonded to 3 H and C, in eV", "methods_and_checks": ["Plane-wave PAW DFT in VASP 6.6.1, as the difference of total energies with and without a core hole, corrected on a surface for the hole's periodic images. Each functional takes the same structure, which r²SCAN+rVV10 in our DFT code relaxed, mostly from a learned potential's proposal. Each element's binding energies are tied to one measured line, so the functionals' agreement on their size shows little, and it's their changes between members that test them. The runs have a frozen core, and on our test molecules r²SCAN's 2p shifts of Al, Si, P and S were on average 6 to 7% larger than all-electron PySCF's, by up to 0.6 eV, and some metals' were off by as large a share or more. A small shift whose initial- and final-state parts nearly cancel can be off by a larger one. A member with unlike atoms of an element gives the sort that its note names. Unless the quantity names an element, that atom can be of another element from one member to the next, as the one that binds comes first. Outside metals each face has its own zero, its vacuum level, so a change of binding energy between faces includes that of their potentials, and spectra wouldn't show it as it stands. Members can differ in their site and coverage, and their own records have the known errors."], "members": [{"member": "bare Cu(111)", "note": "1s of C in EtSH, bonded to 3 H and C; counted from free EtSH's C bonded to 3 H and C; its own record has a doubt; its sort is unchecked against measurements. With a hole in every cell the work function is under 2 eV, so the species probably draws too many electrons.", "r²SCAN": -0.92, "RPBE": -1.09, "PBEsol": -0.97}, {"member": "bare Cu(100)", "note": "1s of C in EtSH, bonded to 3 H and C; counted from free EtSH's C bonded to 3 H and C; its own record has a doubt; its sort is unchecked against measurements. With a hole in every cell the work function is under 2 eV, so the species probably draws too many electrons.", "r²SCAN": -0.71, "RPBE": -0.89, "PBEsol": -0.75}], "agreement": {"margin": 0.1, "all methods": {"on_each_member's_sign": {"agree": 2, "disagree": 0}, "on_each_pair's_order": {"agree": 1, "disagree": 0}}, "RPBE against r²SCAN": {"on_each_member's_sign": {"agree": 2, "disagree": 0}, "on_each_pair's_order": {"agree": 1, "disagree": 0}, "mean_difference": -0.175, "mean_absolute_difference_as_percent_of_the_mean_size": 21.5, "mean_absolute_difference_in_changes_between_members_as_percent_of_their_mean_size": 4.8}, "PBEsol against r²SCAN": {"on_each_member's_sign": {"agree": 2, "disagree": 0}, "on_each_pair's_order": {"agree": 1, "disagree": 0}, "mean_difference": -0.045, "mean_absolute_difference_as_percent_of_the_mean_size": 5.5, "mean_absolute_difference_in_changes_between_members_as_percent_of_their_mean_size": 4.8}}}, {"quantity": "shift from the substrate's own line, of a surface atom that the species has changed, in eV", "methods_and_checks": ["Plane-wave PAW DFT in VASP 6.6.1, as the difference of total energies with and without a core hole, corrected on a surface for the hole's periodic images. Each functional takes the same structure, which r²SCAN+rVV10 in our DFT code relaxed, mostly from a learned potential's proposal. Each element's binding energies are tied to one measured line, so the functionals' agreement on their size shows little, and it's their changes between members that test them. The runs have a frozen core, and on our test molecules r²SCAN's 2p shifts of Al, Si, P and S were on average 6 to 7% larger than all-electron PySCF's, by up to 0.6 eV, and some metals' were off by as large a share or more. A small shift whose initial- and final-state parts nearly cancel can be off by a larger one. A member with unlike atoms of an element gives the sort that its note names. Unless the quantity names an element, that atom can be of another element from one member to the next, as the one that binds comes first. Outside metals each face has its own zero, its vacuum level, so a change of binding energy between faces includes that of their potentials, and spectra wouldn't show it as it stands. Members can differ in their site and coverage, and their own records have the known errors."], "members": [{"member": "bare Cu(111)", "note": "2p3/2 of surface Cu bonded to 9 Cu, and to S of the species; its sort is unchecked against measurements", "r²SCAN": -0.01, "RPBE": -0.01, "PBEsol": -0.01}, {"member": "bare Cu(100)", "note": "2p3/2 of surface Cu bonded to 8 Cu, and to S of the species; its sort is unchecked against measurements", "r²SCAN": -0.04, "RPBE": -0.05, "PBEsol": -0.05}], "agreement": {"margin": 0.1, "all methods": {"on_each_member's_sign": {"agree": 0, "disagree": 0, "too_close_to_tell": 2}, "on_each_pair's_order": {"agree": 0, "disagree": 0, "too_close_to_tell": 1}}, "RPBE against r²SCAN": {"on_each_member's_sign": {"agree": 0, "disagree": 0, "too_close_to_tell": 2}, "on_each_pair's_order": {"agree": 0, "disagree": 0, "too_close_to_tell": 1}, "mean_difference": -0.005, "mean_absolute_difference_as_percent_of_the_mean_size": null, "mean_absolute_difference_in_changes_between_members_as_percent_of_their_mean_size": null}, "PBEsol against r²SCAN": {"on_each_member's_sign": {"agree": 0, "disagree": 0, "too_close_to_tell": 2}, "on_each_pair's_order": {"agree": 0, "disagree": 0, "too_close_to_tell": 1}, "mean_difference": -0.005, "mean_absolute_difference_as_percent_of_the_mean_size": null, "mean_absolute_difference_in_changes_between_members_as_percent_of_their_mean_size": null}}}]}